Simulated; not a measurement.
{"formula": "LaZrCo10", "space_group": "Pmmm", "property": "plasma frequency and Fermi velocity", "method": {"name": "r²SCAN", "program": "The DFT code and BoltzTraP2 26.3.1", "known_error": "In our tests on 28 metals, its plasma frequencies missed the measured ones by 13% in the median and were mostly too high, most of all in the magnets Fe and FeSn, at 1.7 and 2.6 times the measured."}, "notes": ["BoltzTraP2 interpolated the bands from 1428 irreducible k-points. The sums over the Fermi surface are at 300 K, without spin–orbit coupling. The plasma frequency is Drude's, unscreened. All electrons are taken to have one mean free path λ, which isn't calculated. Correlations that make electrons heavier are left out.", "These are the figures of the magnetic order that is given, and can change much with that order.", "The remaining notes are on the crystal's structure and ground state.", "r²SCAN puts the magnetic metals Cr, Fe and Co too low in energy beside many of their compounds, so one that has been made can seem unstable, most of all where that element is among its competing phases.", "r²SCAN can give a metal moments that are too large, or that the real one lacks, and can choose the wrong order."], "values": {"plasma_frequency_eV": 3.23, "rms_fermi_velocity_1e5_m_per_s": 2.84, "resistivity_times_mean_free_path_1e-16_ohm_m2": 17.7, "lowest_plasma_frequency_eV": 2.68, "highest_plasma_frequency_eV": 3.97, "resistivity_times_mean_free_path_along_best_axis_1e-16_ohm_m2": 12.8, "resistivity_times_mean_free_path_along_worst_axis_1e-16_ohm_m2": 24.4, "spin_polarisation_of_current_percent": 62}, "structure": {"cell": {"a": 3.932, "b": 4.849, "c": 8.684}, "sites": [["La", "1a", 0, 0, 0], ["Zr", "1g", 0, 0.5, 0.5], ["Co", "1d", 0.5, 0, 0.5], ["Co", "1f", 0.5, 0.5, 0], ["Co", "2q", 0, 0, 0.3492], ["Co", "2r", 0, 0.5, 0.189], ["Co", "4v", 0.5, 0.2569, 0.2635]], "relaxed_in": "r²SCAN", "starting_structure": "a calculated one from the Alexandria database"}, "ground_state": {"method": "r²SCAN", "program": "dft", "energy_above_hull_meV_per_atom": 68, "magnetic_order": "ferromagnetic"}, "notes_on_the_results": {"notes": ["The plasma frequency is 3.97 eV along a, 2.89 along b and 2.68 along c, with a root mean square of 3.23.", "The resistivity times λ is 12.8 × 10⁻¹⁶ Ω m² along a, 19.7 along b and 24.4 along c, with a harmonic mean of 17.7.", "The mean plasma frequency is 2.90 eV for the majority spin and 1.41 eV for the minority spin, which add in squares. In these sums the two spins have 0.16 and 0.52 states per eV and atom, with root-mean-square velocities of 5.32 and 1.41 × 10⁵ m/s. With one relaxation time, the current's spin polarisation is 62%, in favour of the majority spin."]}, "run_times": {"this_property": ["r²SCAN single point with band energies, 12 runs (12 atoms, 504 k-points, spin-polarised): from 24 s (bands at 285 k-points) to 2.0 min (bands at 320 k-points) on 16 vCPUs, summing to 11 min.", "BoltzTraP2, band interpolation and Boltzmann transport, 4 runs (12 atoms, 21 bands): from 9 s (540 irreducible k-points) to 16 s (1,428 irreducible k-points) on 4 vCPUs (AMD EPYC), summing to 48 s.", "Together these used 3.0 vCPU-hours."]}}